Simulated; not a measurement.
{"subject": "InGaZnO₄ with Tl on 25% of the In sites (3.1×10²¹ cm⁻³)", "series": ["Dopants on 25% of the In sites of InGaZnO₄ (3.1×10²¹ cm⁻³)", "Tl on In in InGaZnO₄"], "host": {"name": "InGaZnO₄", "space_group": "R3m", "conventional_vectors_ang": {"a": [-1.655, 2.867, 0.0], "b": [3.311, 0.0, 0.0], "c": [0.0, 0.0, -25.765]}, "about": "Its lattice was relaxed beforehand in our DFT code, with r²SCAN. It's a crystal with its Ga and Zn in separate layers. Real IGZO has those mixed, and in transistors is mostly amorphous.", "conduction_edge_at": "Γ", "valence_edge_at": "0.33 of the way from Γ to Z"}, "cell": {"about": "One neutral dopant in a periodic cell with the undoped lattice, so the dopants form an ordered array, all of them substitutional, with no pairs, clusters or compensating defects. It doesn't show whether so much can be dissolved, or how much of it would be active in a real sample. In particular, one neutral dopant can't form a negative DX centre by taking another's electron.", "formula": "Zn4In3Ga4O16Tl", "nearest_dopants_apart_ang": 6.6, "vectors_ang": [[-3.311, 5.734, 0.0], [6.621, 0.0, 0.0], [0.0, -3.823, -8.588]]}, "structure": {"method": "r²SCAN in VASP 6.6.1 (our patched build), on a k-mesh of 4×4×4, shifted off Γ, with our own optimiser. PBEsol first relaxed 6 starts with no symmetry in a cell of 63 atoms: the dopant on its site, with its neighbours moved out or in, with a bond broken in either of two ways, and shaken. r²SCAN then relaxed the lowest few there, each with the symmetry that it nearly had, and the best once more with no symmetry and a bond stretched. The lowest, and up to three others that might be lower at this concentration, were then relaxed in this cell. A form with less symmetry is taken only if it's lower by about 0.03 eV. In r²SCAN, a dopant whose valence differs from the replaced atom's began with a moment, and unless one is given lost it, or was lower without it. A hybrid's own relaxation, which wasn't run, might trap a carrier that this leaves free.", "site": "In site, beside 6 O", "point_group": "3m", "keeps_the_site's_symmetry": true, "dopant's_move_ang": 0.03, "bonds_ang": ["O 2.251", "O 2.251", "O 2.251", "O 2.268", "O 2.268", "O 2.268"], "the_replaced_atom's_bonds_ang": ["O 2.185", "O 2.185", "O 2.185", "O 2.191", "O 2.191", "O 2.191"], "atoms_near_the_dopant_ang": ["Tl 0.000 0.000 0.000", "O 0.000 -1.984 1.063", "O 1.718 0.992 1.063", "O -1.718 0.992 1.063", "O 1.712 -0.988 -1.112", "O -1.712 -0.988 -1.112", "O 0.000 1.977 -1.112", "O 0.000 0.000 -3.028"]}, "lattice_strain": {"method": "r²SCAN in VASP 6.6.1 (our patched build): the doped cell's stress, less the undoped cell's and corrected for the plane waves' cutoff and the forces left on its atoms, over the host's stiffness. This is the strain that would free the cell, to first order, averaged over the dopant's orientations. It includes the free carriers' own effect. The bands below are at the undoped lattice, and the gap's further change is the undoped host's under this strain, in r²SCAN.", "known_error": "Against measured lattices, for 17 dopants in Si, Ge, diamond, GaAs, GaSb and two oxides, the median error in the strain over the dopants' density was 0.25 Å³, or 9%, with every sign right, which passed our check. In those oxides, Nb's in SrTiO₃ was 1% too large, and Sn's in In₂O₃ 37% too small. It has no layered host.", "mean_linear_strain_percent": 0.394, "by_axis_percent": {"across c": 0.516, "along c": 0.149}, "linear_strain_over_the_dopants'_density_ang3": 1.28, "gap's_further_change_eV": -0.039}, "bands": {"method": "Each method is a self-consistent run in VASP 6.6.1 (our patched build) on the structure above, with a Gaussian smearing of 0.08 eV and no spin–orbit coupling. Our own script unfolds its orbitals by projecting them on the host's Bloch states. A doped cell's band edge is where most of the weight of the host's edge state has gone, so the dopant's own states may lie in the gap beyond it. Where the dopant splits degenerate states, an edge or valley is the mean of those that fold onto one k-point of the cell. Changes are from the same cell with no dopant, and an edge's own shift is against the mean potential at the cores of the host's atoms beyond the dopant's neighbours. A share on an atom is that of the weight within all the atoms' spheres. Carriers count as free where over half of their orbital (or 35%, if that gives a whole number of them) lies on the host's few states nearest the edge, or nearly all on its nearest dozen, and the edge itself holds some. Two filled orbitals that share one such state evenly count as one. The plane waves reach 430 eV, with the PAW files Ga_d_GW, In_d_GW, O_GW, Tl_d_GW and Zn_GW. Levels are from the doped cell's valence edge, and their ranges are over the k-points that were run. The dopant's own are the states with over a quarter of their weight on it, within the energies that were looked at.", "known_error": "For 11 isovalent dopants in tetrahedral hosts and In₂O₃, HSE06's change of gap, with the lattice free, always had the measured sign, and a median error of 0.02 eV, or 18% (15 to 34% in the meta-GGAs). It missed our check on the differences between one host's dopants. In our tests on F in ZnO and Al in Si, a cutoff of 620 eV with finer grids moved the meta-GGAs' change of gap, Fermi level and mass by at most 1%. For Al in 54 atoms of Si, a finer k-mesh moved HSE06's by 3%, 1% and under 1%. The array's shape matters. For 147 dopants in two shapes of cell, scaled to one concentration, r²SCAN's change of gap differed by a median of 0.012 eV (28% of it), and for one in ten by over 0.04 eV, or more than its own size. ", "HSE06, a screened hybrid": {"k_mesh": "3×3×3, through Γ", "spin": "It was run without spin.", "outcome": "It gives no free carriers.", "undoped_gap_eV": 2.996, "gap_change_eV": -0.284, "conduction_edge": {"shift_eV": -0.267, "weight_kept_percent": 96, "on_the_dopant_percent": 16.0}, "valence_edge": {"shift_eV": 0.016, "weight_kept_percent": 94, "on_the_dopant_percent": 1.3}, "gap_between_the_cell's_filled_and_empty_bands_at_the_k_points_run_eV": 2.711, "conduction_band_at_the_level_that_one_electron_for_each_dopant_would_reach": {"slope_over_the_undoped_band's": 0.99, "at_each_pair_of_k_points": [0.99, 0.99], "with_only_the_seven_nearest_put_down_to_the_array": 0.96, "with_the_array's_own_slowing": 0.79, "weight_kept_percent": 75, "on_the_dopant_percent": 27.0, "mostly_in_its_shell": "s", "on_the_replaced_atom_when_undoped_percent": 5.7}}, "r²SCAN, a meta-GGA": {"k_mesh": "6×6×6, shifted off Γ", "spin": "It was run without spin.", "outcome": "It gives no free carriers.", "undoped_gap_eV": 1.748, "gap_change_eV": -0.256, "conduction_edge": {"shift_eV": -0.249, "weight_kept_percent": 96, "on_the_dopant_percent": 14.0}, "valence_edge": {"shift_eV": 0.008, "weight_kept_percent": 99, "on_the_dopant_percent": 0.5}, "gap_between_the_cell's_filled_and_empty_bands_at_the_k_points_run_eV": 1.491, "conduction_band_at_the_level_that_one_electron_for_each_dopant_would_reach": {"slope_over_the_undoped_band's": 0.98, "at_each_pair_of_k_points": [0.98, 0.98], "with_only_the_seven_nearest_put_down_to_the_array": 0.94, "with_the_array's_own_slowing": 0.76, "weight_kept_percent": 73, "on_the_dopant_percent": 26.0, "mostly_in_its_shell": "s", "on_the_replaced_atom_when_undoped_percent": 6.0}, "dopant's_own_levels": [{"shell": "s", "lies": "in the conduction band", "mean_eV": 3.79, "range_eV": [3.15, 4.4], "filled_percent": 0, "on_the_dopant_percent": 34}], "energies_looked_at_eV": [-1.1, 5.0]}, "TASK, a meta-GGA made for band gaps": {"k_mesh": "6×6×6, shifted off Γ", "spin": "It was run without spin.", "outcome": "It gives no free carriers.", "undoped_gap_eV": 2.669, "gap_change_eV": -0.427, "conduction_edge": {"shift_eV": -0.421, "weight_kept_percent": 90, "on_the_dopant_percent": 22.0, "split_between": [{"shift_eV": -0.421, "weight_percent": 90}, {"shift_eV": 1.934, "weight_percent": 9}]}, "valence_edge": {"shift_eV": 0.006, "weight_kept_percent": 99, "on_the_dopant_percent": 0.3}, "gap_between_the_cell's_filled_and_empty_bands_at_the_k_points_run_eV": 2.24, "dopant's_own_levels": [{"shell": "s", "lies": "in the conduction band", "mean_eV": 3.75, "range_eV": [2.83, 4.12], "filled_percent": 0, "on_the_dopant_percent": 40}], "energies_looked_at_eV": [-1.2, 5.7]}, "LAK, a meta-GGA made for gaps and bonding": {"k_mesh": "6×6×6, shifted off Γ", "spin": "It was run without spin.", "outcome": "It gives no free carriers.", "undoped_gap_eV": 1.981, "gap_change_eV": -0.284, "conduction_edge": {"shift_eV": -0.277, "weight_kept_percent": 95, "on_the_dopant_percent": 16.0}, "valence_edge": {"shift_eV": 0.007, "weight_kept_percent": 99, "on_the_dopant_percent": 0.4}, "gap_between_the_cell's_filled_and_empty_bands_at_the_k_points_run_eV": 1.696, "conduction_band_at_the_level_that_one_electron_for_each_dopant_would_reach": {"slope_over_the_undoped_band's": 0.98, "at_each_pair_of_k_points": [0.98, 0.98], "with_only_the_seven_nearest_put_down_to_the_array": 0.94, "with_the_array's_own_slowing": 0.74, "weight_kept_percent": 70, "on_the_dopant_percent": 29.0, "mostly_in_its_shell": "s", "on_the_replaced_atom_when_undoped_percent": 5.9}, "dopant's_own_levels": [{"shell": "s", "lies": "in the conduction band", "mean_eV": 3.94, "range_eV": [3.31, 4.58], "filled_percent": 0, "on_the_dopant_percent": 36}], "energies_looked_at_eV": [-1.1, 5.2]}, "agreement": "The methods agree on the number of free carriers. At the undoped lattice the gap narrows in HSE06, r²SCAN, TASK and LAK."}, "run_times": ["PBEsol relaxation of a doped cell in VASP, 6 runs (63 atoms): 272 to 1,534 s each on 8 vCPUs (AMD EPYC, Intel Xeon).", "r²SCAN relaxation of a doped cell in VASP, 2 runs (63 atoms): 1,644 to 2,185 s each on 32 vCPUs (AMD EPYC).", "r²SCAN relaxation of a doped cell in VASP (28 atoms): 1,061 s on 8 vCPUs (AMD EPYC).", "r²SCAN stress of the doped cell in VASP (28 atoms): 817 s on 16 vCPUs (AMD EPYC).", "r²SCAN stress of the undoped cell in VASP (28 atoms): 1,023 s on 16 vCPUs (AMD EPYC).", "r²SCAN bands of the doped cell in VASP (28 atoms): 464 s on 16 vCPUs (Intel Xeon).", "r²SCAN bands of the undoped cell in VASP (28 atoms): 681 s on 16 vCPUs (AMD EPYC).", "TASK bands of the doped cell in VASP (28 atoms): 787 s on 16 vCPUs (AMD EPYC).", "TASK bands of the undoped cell in VASP (28 atoms): 800 s on 16 vCPUs (Intel Xeon).", "LAK bands of the doped cell in VASP (28 atoms): 858 s on 16 vCPUs (AMD EPYC).", "LAK bands of the undoped cell in VASP (28 atoms): 643 s on 16 vCPUs (AMD EPYC).", "HSE06 bands of the doped cell in VASP (28 atoms): 2,350 s on 32 vCPUs (Intel Xeon).", "HSE06 bands of the undoped cell in VASP (28 atoms): 2,366 s on 32 vCPUs (AMD EPYC)."]}